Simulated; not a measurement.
{"formula": "Ca3Co4Ga2", "space_group": "C2/m", "property": "magnetic ground state among collinear orders", "method": {"name": "r²SCAN", "program": "dft", "known_error": "On metals of V to Ni other than oxides and halides in our tests, it told rightly whether a magnet has a net moment or is an antiferromagnet in 82 of 96, made strong magnets' net moments 14% too large on average, and gave moments to 13 of 22 that have no magnetic order. Its competing phases and elements may have used any of our builds. Put on one zero, their energies agreed within 0.13 meV per atom in nine of ten, but about one magnetic run in fifty ended in another state."}, "notes": ["The moments are spins alone, and a site's is that within a sphere whose radius is about 0.4 of its atom's shortest bond.", "A label such as Ca1 counts that element's sites, in the structure's order.", "The polarisation is averaged over about 0.1 eV.", "Moments that are too large can reverse the polarisation's sign, as they do in iron.", "r²SCAN puts the magnetic metals Cr, Fe and Co too low in energy beside many of their compounds, so one that has been made can seem unstable, most of all where that element is among its competing phases.", "In our tests r²SCAN made most magnetic metals' net moments too large, a few by over half. A weak moment can be several times too large, and even a large one may not be real."], "caution": "Some of these results are doubtful; see the notes after them.", "structure": {"cell": {"a": 10.455, "b": 4.179, "c": 8.151, "beta": 107.28}, "sites": [["Ca", "2a", 0, 0, 0], ["Ca", "4i", 0.3752, 0, 0.6227], ["Co", "4i", 0.0851, 0, 0.6332], ["Co", "4i", 0.2399, 0, 0.9214], ["Ga", "4i", 0.3211, 0, 0.2329]], "relaxed_in": "r²SCAN", "starting_structure": "a calculated one from the Open Quantum Materials Database"}, "values": {"magnetic_order": "ferromagnetic", "kind_of_order_is_decided_in_this_method": false, "net_moment_μB_per_formula_unit": 4.2, "magnetisation_T": 0.29, "site_moments_μB": {"Ca1": -0.08, "Ca2": -0.11, "Co1": 1.37, "Co2": 1.52, "Ga": -0.05}, "spin_polarisation_at_fermi_level_percent": 17, "list_of_orders": [{"order": "parallel spins", "energy_meV_per_magnetic_atom": 0}, {"order": "spins opposed in none of the Co1–Co1 pairs at 2.36 Å, none of the Co1–Co2 pairs at 2.42 Å, none of the Co2–Co2 pairs at 2.43 Å, all of the Co1–Co1 pairs at 5.04 Å and all of the Co2–Co2 pairs at 5.20 Å", "energy_meV_per_magnetic_atom": 0.5}, {"order": "spins opposed in none of the Co1–Co1 pairs at 2.36 Å, none of the Co1–Co2 pairs at 2.42 Å, half of the Co2–Co2 pairs at 2.43 Å, half of the Co1–Co1 pairs at 5.04 Å and all of the Co2–Co2 pairs at 5.20 Å", "energy_meV_per_magnetic_atom": 67}, {"order": "spins opposed in all of the Co1–Co1 pairs at 2.36 Å, none of the Co1–Co2 pairs at 2.42 Å, none of the Co2–Co2 pairs at 2.43 Å, none of the Co1–Co1 pairs at 5.04 Å and all of the Co2–Co2 pairs at 5.20 Å", "energy_meV_per_magnetic_atom": 75}]}, "ground_state": {"method": "r²SCAN", "program": "dft", "energy_above_hull_meV_per_atom": 128}, "notes_on_the_results": {"notes": ["By their coarse meshes of k-points, the list's energies can be several meV off.", "The magnetic order is undecided, since the lowest states are too close to rank with confidence. One of them has opposed spins and no net moment, and the values are for another.", "No state is clearly lower than this one, of those found from 26 collinear starts. The list's distances and energies, per Co, are from rougher runs with fewer k-points, on the structure relaxed from parallel spins. With the two compared states relaxed and with the full k-points, the best other state lies 0.2 meV per Co lower. That is so slight that parallel spins are shown by convention. The list leaves out further states, from +71 up."]}}